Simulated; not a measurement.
{"formula": "Ag2NbV2S6", "space_group": "P-1", "property": "electric field gradients and quadrupole couplings", "method": {"name": "r²SCAN", "program": "dft", "known_error": "In our tests on 74 crystals, none a known magnet or with a U, 83 quadrupole couplings lay typically 10% from the measured ones, but small ones can be far off, and in four salts with nearly degenerate d orbitals Fe's Mössbauer splittings were mostly 1.6 to 3 times too large."}, "notes": ["The gradients are for atoms at rest. Vzz is the tensor's principal value of largest size. A coupling is the size of eQVzz/h, for the isotope's tabulated quadrupole moment Q (Stone, IAEA, INDC(NDS)-0833, 2021). A site's number counts its element's sites in the structure's order.", "The gradients are those of the magnetic state, whose order, uneven filling of the orbitals or slight distortion can give a site a gradient or an asymmetry that the structure's symmetry forbids. Where it makes a site's atoms differ, the largest is given. An NQR line leaves out the hyperfine field of that order, which would split it.", "The remaining notes are on the crystal's structure and ground state.", "r²SCAN can choose the wrong magnetic order, or give one to a crystal that really has none."], "caution": "Some of these results are doubtful; see the notes after them.", "values": {"sites": {"Ag": {"Vzz_1e21_V_per_m2": 11.8, "asymmetry": 0.99}, "Nb": {"Vzz_1e21_V_per_m2": -4.23, "asymmetry": 0.27, "Vzz_axis": "at 64° to its shortest bond (to S)", "isotope": "93Nb", "quadrupole_coupling_size_MHz": 32.7, "highest_NQR_line_MHz": 5.42}, "V": {"Vzz_1e21_V_per_m2": -3.93, "asymmetry": 0.66, "isotope": "51V", "quadrupole_coupling_size_MHz": 4.94, "highest_NQR_line_MHz": 1.01}, "S1": {"Vzz_1e21_V_per_m2": 3.91, "asymmetry": 0.61, "isotope": "33S", "quadrupole_coupling_size_MHz": 6.56, "highest_NQR_line_MHz": 3.48}, "S2": {"Vzz_1e21_V_per_m2": -2.68, "asymmetry": 0.97, "isotope": "33S", "quadrupole_coupling_size_MHz": 4.5, "highest_NQR_line_MHz": 2.58}, "S3": {"Vzz_1e21_V_per_m2": 2.82, "asymmetry": 0.25, "isotope": "33S", "quadrupole_coupling_size_MHz": 4.72, "highest_NQR_line_MHz": 2.39}}}, "structure": {"cell": {"a": 5.962, "b": 5.963, "c": 7.341, "alpha": 82.71, "beta": 74.25, "gamma": 60.03}, "sites": [["Ag", "2i", 0.2446, 0.2403, 0.4655], ["Nb", "1a", 0, 0, 0], ["V", "2i", 0.3445, 0.3537, 0.9975], ["S", "2i", 0.0759, 0.334, 0.8013], ["S", "2i", 0.2697, 0.0024, 0.1959], ["S", "2i", 0.4052, 0.6641, 0.7875]], "relaxed_in": "r²SCAN", "starting_structure": "a calculated one from the Alexandria database"}, "ground_state": {"method": "r²SCAN", "program": "dft", "energy_above_hull_meV_per_atom": 50, "magnetic_order": "antiferromagnetic"}, "notes_on_the_results": {"notes": ["By Löwdin's projections, Nb's d orbitals hold 3.83 electrons, and dxy + dx²−y² − (dxz + dyz)/2 − dz² is −0.11, with z along the axis of Vzz. These counts move charge from anions to cations, so they compare only between sites with like neighbours, and to about 0.03 electron. A positive imbalance makes Vzz more positive, but uneven p orbitals, which aren't counted, often outweigh it.", "Where the asymmetry is near 1, Vzz's sign and axis say little.", "The remaining notes are on the crystal's structure and ground state.", "The crystal's relaxation began in space group C2/m with 11 atoms in the primitive cell, and didn't keep that symmetry.", "Calculated moments can open a gap as narrow as this crystal's in one that is really a metal, as r²SCAN's do in TaSe₂, though a real gap may also be wider."]}, "run_times": {"this_property": ["r²SCAN single point with electric field gradients (22 atoms, 100 k-points, spin-polarised): 82 s on 16 vCPUs (Intel Xeon).", "r²SCAN single point (22 atoms, 100 k-points, spin-polarised): 2.0 min on 16 vCPUs (Intel Xeon).", "Together these used 54 vCPU-minutes."]}}